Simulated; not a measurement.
{"formula": "CaLaGa", "space_group": "P6_3/mmc", "property": "relaxed structure and formation energy", "method": {"name": "r²SCAN", "program": "dft", "known_error": "On alloys and other crystals with few anions or none in our tests, it missed measured formation enthalpies by 0.05 eV per atom and volumes by 1.5% on average. Its competing phases and elements may have used one too. Put on one zero, their energies agreed within 0.13 meV per atom in nine of ten, but about one magnetic run in fifty ended in another state."}, "notes": ["A learned potential took the relaxation's first steps, and DFT finished it. No distortion of lower symmetry was looked for, except any that an order of spins or orbitals brings, so the crystal may be unstable against one.", "The hull is built from a list of measured and predicted phases of these elements, in the same method. Most of those were relaxed by a learned potential and then loosely by DFT, which in a few left the potential's cell as it was.", "The formation energy is relative to fcc Ca, double hcp La and α-Ga."], "caution": "Some of these results are doubtful; see the notes after them.", "values": {"formation_energy_eV_per_atom": -0.516, "energy_above_hull_meV_per_atom": 0, "cohesive_energy_eV_per_atom": 3.47, "band_gap_eV": 0.0, "states_at_fermi_level_per_eV_per_atom": 0.11, "unenhanced_sommerfeld_coefficient_mJ_per_K2_per_mol_of_atoms": 0.26, "density_g_per_cm3": 4.78, "volume_Å3_per_atom": 28.82, "magnetic_order": "none", "dimensions_of_bonding": 3, "is_polar": false, "nearest_neighbours_Å": {"La–Ga": 3.1, "Ca–Ca": 3.47}, "neighbours": {"Ca": "2 Ca at 3.47 Å, 6 Ga at 3.55 Å and 6 La at 3.55 Å", "La": "5 Ga (3 at 3.10 and 2 at 3.47 Å) and 6 Ca at 3.55 Å", "Ga": "5 La (3 at 3.10 and 2 at 3.47 Å) and 6 Ca at 3.55 Å"}, "lowest_mixture_of_other_formulas": [{"formula": "La5Ga3", "space_group": "P4/ncc", "share_of_atoms": 0.524, "formation_energy_eV_per_atom": -0.557, "structure_is_from": "the Materials Project"}, {"formula": "Ca28Ga11", "space_group": "Imm2", "share_of_atoms": 0.464, "formation_energy_eV_per_atom": -0.362, "structure_is_from": "the Materials Project"}, {"formula": "LaGa", "space_group": "Cmcm", "share_of_atoms": 0.012, "formation_energy_eV_per_atom": -0.69, "structure_is_from": "the Materials Project"}], "energy_above_that_mixture_meV_per_atom": -48}, "structure": {"cell": {"a": 5.364, "c": 6.94}, "sites": [["Ca", "2a", 0, 0, 0], ["La", "2c", "1/3", "2/3", 0.25], ["Ga", "2d", "1/3", "2/3", 0.75]], "relaxed_in": "r²SCAN", "before_relaxation": {"source": "a calculated one from the Alexandria database", "space_group": "P6_3/mmc", "cell": {"a": 5.386, "c": 6.915}, "sites": [["Ca", "2a", 0, 0, 0], ["La", "2c", "1/3", "2/3", 0.25], ["Ga", "2d", "1/3", "2/3", 0.75]]}}, "notes_on_the_results": {"notes": ["The states at the Fermi level are averaged over about 0.1 eV. Its bands overlap so little that this average may be what gives it most of them, so they and the Sommerfeld coefficient are only rough.", "Learned potentials relaxed some other structures of this formula and put them higher, and DFT didn't calculate them. The nearest is in space group P-62m, and is estimated to lie about 75 meV per atom higher.", "The relaxed crystal is itself among the listed phases, one from Alexandria.", "No lower state came from starting with parallel spins.", "It has no gap, as the valence and conduction bands overlap, by at least 0.10 eV.", "Its bands, in r²SCAN, touch or overlap only slightly, and that functional can close a real gap."]}, "run_times": {"relaxation_and_ground_state": ["The learned potential PET-MAD, first guess at the structure, which DFT may not use (6 atoms): 11 s on 4 vCPUs (Intel Xeon).", "r²SCAN single point, 5 runs (6 atoms): from 8 s (384 k-points, light settings) to 15 s (100 k-points, spin-polarised) on 4 vCPUs (AMD EPYC), summing to 60 s.", "r²SCAN relaxation, 2 runs (6 atoms): 11 s (180 k-points, 5 steps) and 12 s (294 k-points, 2 steps) on 4 vCPUs (AMD EPYC).", "r²SCAN single point with band energies, 3 runs (6 atoms, 384 k-points): from 13 s (bands at 22 k-points) to 25 s (bands at 114 k-points) on 4 vCPUs (AMD EPYC), summing to 52 s.", "r²SCAN single point with band energies (6 atoms, 384 k-points, bands at 346 k-points): 12 s on 16 vCPUs (AMD EPYC).", "Together these used 13 vCPU-minutes."]}}